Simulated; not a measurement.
{"formula": "V4Co5As5", "space_group": "I-4", "property": "spin–orbit splittings at the band edges", "method": {"name": "r²SCAN with spin–orbit coupling", "program": "dft", "known_error": "In our tests on 11 semiconductors with no atom heavier than tellurium, r²SCAN's split-off energies were typically 5% under the measured ones (in Carrier and Wei, arXiv:cond-mat/0403409), while its gaps are usually too narrow, and its spin splittings have had only one test against measurement (Sakano et al., arXiv:1205.3005)."}, "notes": ["The bands, and so the gap, were made self-consistent with spin–orbit coupling, with no atom moved.", "Coordinates of k are in the reciprocal axes of the conventional cell."], "values": {"r²SCAN_gap_without_the_coupling_eV": 0.9, "r²SCAN_gap_with_the_coupling_eV": 0.9, "valence_top_at": "near k = (0, 0, 0.58)", "conduction_bottom_at": "zone-boundary point k = (0.5, 0.5, 0)", "valence_spin_splitting_meV": 0, "conduction_spin_splitting_meV": 0, "conduction_spin_splitting_coefficient_α_eV_Å": "under 0.05"}, "structure": {"cell": {"a": 8.567, "c": 5.46}, "sites": [["V", "8g", 0.0986, 0.201, 0.2541], ["Co", "2a", 0, 0, 0], ["Co", "8g", 0.1066, 0.7109, 0.4824], ["As", "2c", 0, 0.5, 0.25], ["As", "8g", 0.0922, 0.2115, 0.7551]], "relaxed_in": "r²SCAN", "starting_structure": "a calculated one from the Open Quantum Materials Database"}, "ground_state": {"method": "r²SCAN", "program": "dft", "energy_above_hull_meV_per_atom": 0, "magnetic_order": "none"}, "notes_on_the_results": {"notes": ["Without the coupling, neither edge is a threefold level that lies clear of the other bands, so no split-off energy is given.", "Spins at the valence edge: the band's two branches lie within 1 meV of each other. The edge is a valley away from the k-points at which time reversal makes them meet, so it has no linear coefficient. Of such points the band comes nearest to the edge at the zone-boundary point k = (0.5, 0, 0.5), 17 meV lower, near which its branches part by 2αk, with α of 0.05 eV Å roughly along [1 0 −2], under 0.05 roughly along [1 −3 0], and next to nothing at right angles to both.", "Spins at the conduction edge: the band's two branches lie within 1 meV of each other. Near the zone-boundary point k = (0.5, 0.5, 0) they have no splitting that is linear in k, or one with a coefficient under 0.05 eV Å. The fit gives about 0.022, which is too small to be resolved here.", "The remaining notes are on the crystal's structure and ground state.", "At its size, the gap in r²SCAN is typically 20 to 40% too narrow, by our tests, and can be under half the real one."]}, "run_times": {"this_property": ["r²SCAN+SOC single point with band energies (14 atoms, 96 k-points, with a search for the band edges over many further k-points): 57 s on 16 vCPUs (AMD EPYC)."]}}